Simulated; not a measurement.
{"series": "Ions by the loss of L from Fe(CO)2L (L neutral), in the gas", "what_changes": "the ligand L", "about": "These values are gathered from the members' own records, and the series may have further members that aren't given here. A pair of members is compared in the methods that have both. The methods disagree on it if two put it in opposite orders, each by more than any stated margin, and it's otherwise too close to tell if one is within that margin. Signs are counted likewise. A percentage is null where the mean size is within the margin. Agreement between methods doesn't show that they're right.", "quantities": [{"quantity": "the threshold at 0 K of dissociative ionisation, in eV", "methods_and_checks": ["A threshold is the least energy that an electron has to bring for the parts at rest, with no barrier or resonance calculated, and a negative one means that the step gives out energy. Single points in PySCF, in a triple-zeta basis with diffuse functions (quadruple zeta for CCSD(T)), on ωB97X-D3(BJ) structures, with a shared spin–orbit shift and, unless the value is vertical, zero-point energy. A member may never have been made. Each ion has the lowest form that any start reached. Other isomers weren't searched for, and may lie lower. The check that follows covers only the members that are marked as within it. On 16 measured thresholds of dissociative ionisation (of halomethanes, three hydrides and three carbonyls), ωB97M-V is off by a mean of 0.25 eV (2.1%), which passes the limit of 3% that was set beforehand, as do its trends."], "members": [{"member": "e⁻ + Fe(chd)(CO)2 → Fe(CO)2⁺ + chd + 2 e⁻ (L = chd, 1,3-cyclohexadiene)", "note": "The methods disagree on the spin of Fe(chd)(CO)2: the triplet is lower in PBE0-D3(BJ), by up to 0.07 eV. The relaxed Fe(chd)(CO)2 is taken as the singlet in every method.", "ωB97M-V": 8.02, "PBE0-D3(BJ)": 8.2, "r²SCAN-D4": 9.35, "B2GP-PLYP-D3(BJ)": 9.33}, {"member": "e⁻ + Fe(C4H6)(CO)2 → Fe(CO)2⁺ + 1,3-C4H6 + 2 e⁻ (L = C4H6, butadiene)", "note": "The methods disagree on the spin of Fe(C4H6)(CO)2: the singlet is lower in r²SCAN-D4 and B2GP-PLYP-D3(BJ), by up to 0.87 eV. The relaxed Fe(C4H6)(CO)2 is taken as the triplet in every method. In the reference determinant of B2GP-PLYP-D3(BJ), Fe(C4H6)(CO)2 is a mixture of spins (⟨S²⟩ is 2.71, against 2.00 for a pure triplet), which makes B2GP-PLYP-D3(BJ) less sure.", "ωB97M-V": 8.22, "PBE0-D3(BJ)": 8.45, "r²SCAN-D4": 9.27, "B2GP-PLYP-D3(BJ)": 8.32}, {"member": "e⁻ + Fe(dmbd)(CO)2 → Fe(CO)2⁺ + dmbd + 2 e⁻ (L = dmbd, 2,3-dimethylbutadiene)", "note": "The methods disagree on the spin of Fe(dmbd)(CO)2: the singlet is lower in r²SCAN-D4 and B2GP-PLYP-D3(BJ), by up to 0.96 eV. The relaxed Fe(dmbd)(CO)2 is taken as the triplet in every method. In the reference determinant of B2GP-PLYP-D3(BJ), Fe(dmbd)(CO)2 is a mixture of spins (⟨S²⟩ is 2.72, against 2.00 for a pure triplet), which makes B2GP-PLYP-D3(BJ) less sure.", "ωB97M-V": 8.24, "PBE0-D3(BJ)": 8.47, "r²SCAN-D4": 9.31, "B2GP-PLYP-D3(BJ)": 8.37}, {"member": "e⁻ + Fe(CO)3 → Fe(CO)2⁺ + CO + 2 e⁻ (L = CO, carbonyl)", "note": "ωB97M-V is 0.60 eV from CCSD(T) for this value, so the main value is unsure. CCSD(T) is unsure, since its triples move it by 1.05 eV for this value. Its own record has more doubts.", "ωB97M-V": 7.41, "PBE0-D3(BJ)": 7.91, "r²SCAN-D4": 8.82, "B2GP-PLYP-D3(BJ)": 8.17, "CCSD(T)": 8.01}, {"member": "e⁻ + Fe(CO)2(NO) → Fe(CO)2⁺ + NO + 2 e⁻ (L = NO, nitrosyl)", "note": "ωB97M-V is 0.47 eV from CCSD(T) for this value, so the main value is unsure. CCSD(T) is unsure, since its triples move it by 0.78 eV for this value. Its own record has more doubts.", "ωB97M-V": 8.21, "PBE0-D3(BJ)": 8.63, "r²SCAN-D4": 9.64, "B2GP-PLYP-D3(BJ)": 7.85, "CCSD(T)": 8.68}], "agreement": {"margin": 0.05, "all methods": {"on_each_member's_sign": {"agree": 5, "disagree": 0}, "on_each_pair's_order": {"agree": 3, "disagree": 6, "too_close_to_tell": 1}}, "PBE0-D3(BJ) against ωB97M-V": {"on_each_member's_sign": {"agree": 5, "disagree": 0}, "on_each_pair's_order": {"agree": 7, "disagree": 0, "too_close_to_tell": 3}, "mean_difference": 0.312, "mean_absolute_difference_as_percent_of_the_mean_size": 3.9, "mean_absolute_difference_in_changes_between_members_as_percent_of_their_mean_size": 44.6}, "r²SCAN-D4 against ωB97M-V": {"on_each_member's_sign": {"agree": 5, "disagree": 0}, "on_each_pair's_order": {"agree": 5, "disagree": 1, "too_close_to_tell": 4}, "mean_difference": 1.26, "mean_absolute_difference_as_percent_of_the_mean_size": 15.7, "mean_absolute_difference_in_changes_between_members_as_percent_of_their_mean_size": 59.1}, "B2GP-PLYP-D3(BJ) against ωB97M-V": {"on_each_member's_sign": {"agree": 5, "disagree": 0}, "on_each_pair's_order": {"agree": 3, "disagree": 4, "too_close_to_tell": 3}, "mean_difference": 0.388, "mean_absolute_difference_as_percent_of_the_mean_size": 6.6, "mean_absolute_difference_in_changes_between_members_as_percent_of_their_mean_size": 215.1}, "CCSD(T) against ωB97M-V": {"on_each_member's_sign": {"agree": 2, "disagree": 0}, "on_each_pair's_order": {"agree": 1, "disagree": 0}, "mean_difference": 0.535, "mean_absolute_difference_as_percent_of_the_mean_size": 6.9, "mean_absolute_difference_in_changes_between_members_as_percent_of_their_mean_size": 16.3}}}, {"quantity": "the threshold at 0 K of dissociative attachment, with the electron on what remains, in eV", "methods_and_checks": ["A threshold is the least energy that an electron has to bring for the parts at rest, with no barrier or resonance calculated, and a negative one means that the step gives out energy. Single points in PySCF, in a triple-zeta basis with diffuse functions (quadruple zeta for CCSD(T)), on ωB97X-D3(BJ) structures, with a shared spin–orbit shift and, unless the value is vertical, zero-point energy. A member may never have been made. Each ion has the lowest form that any start reached. Other isomers weren't searched for, and may lie lower. Thresholds of attachment aren't checked against measurements."], "members": [{"member": "e⁻ + Fe(chd)(CO)2 → Fe(CO)2⁻ + chd (L = chd, 1,3-cyclohexadiene)", "note": "The methods disagree on the spin of Fe(chd)(CO)2: the triplet is lower in PBE0-D3(BJ), by up to 0.07 eV. The relaxed Fe(chd)(CO)2 is taken as the singlet in every method. The methods disagree on the spin of Fe(CO)2⁻: the quartet is lower in r²SCAN-D4, by up to 0.31 eV. The relaxed Fe(CO)2⁻ is taken as the doublet in every method. Its own record has more doubts.", "ωB97M-V": 0.87, "PBE0-D3(BJ)": 0.77, "r²SCAN-D4": 1.48, "B2GP-PLYP-D3(BJ)": 2.35}, {"member": "e⁻ + Fe(C4H6)(CO)2 → Fe(CO)2⁻ + 1,3-C4H6 (L = C4H6, butadiene)", "note": "The methods disagree on the spin of Fe(C4H6)(CO)2: the singlet is lower in r²SCAN-D4 and B2GP-PLYP-D3(BJ), by up to 0.87 eV. The relaxed Fe(C4H6)(CO)2 is taken as the triplet in every method. The methods disagree on the spin of Fe(CO)2⁻: the quartet is lower in r²SCAN-D4, by up to 0.31 eV. The relaxed Fe(CO)2⁻ is taken as the doublet in every method. Its own record has more doubts.", "ωB97M-V": 1.07, "PBE0-D3(BJ)": 1.02, "r²SCAN-D4": 1.41, "B2GP-PLYP-D3(BJ)": 1.34}, {"member": "e⁻ + Fe(dmbd)(CO)2 → Fe(CO)2⁻ + dmbd (L = dmbd, 2,3-dimethylbutadiene)", "note": "The methods disagree on the spin of Fe(dmbd)(CO)2: the singlet is lower in r²SCAN-D4 and B2GP-PLYP-D3(BJ), by up to 0.96 eV. The relaxed Fe(dmbd)(CO)2 is taken as the triplet in every method. The methods disagree on the spin of Fe(CO)2⁻: the quartet is lower in r²SCAN-D4, by up to 0.31 eV. The relaxed Fe(CO)2⁻ is taken as the doublet in every method. Its own record has more doubts.", "ωB97M-V": 1.09, "PBE0-D3(BJ)": 1.03, "r²SCAN-D4": 1.45, "B2GP-PLYP-D3(BJ)": 1.39}, {"member": "e⁻ + Fe(CO)3 → Fe(CO)2⁻ + CO (L = CO, carbonyl)", "note": "The methods disagree on the spin of Fe(CO)2⁻: the quartet is lower in r²SCAN-D4, by up to 0.31 eV. The relaxed Fe(CO)2⁻ is taken as the doublet in every method. In the reference determinant of CCSD(T), Fe(CO)3 is a mixture of spins (⟨S²⟩ is 2.20, against 2.00 for a pure triplet), which makes CCSD(T) and B2GP-PLYP-D3(BJ) less sure. Its own record has more doubts.", "ωB97M-V": 0.26, "PBE0-D3(BJ)": 0.47, "r²SCAN-D4": 0.96, "B2GP-PLYP-D3(BJ)": 1.19, "CCSD(T)": 0.52}, {"member": "e⁻ + Fe(CO)2(NO) → Fe(CO)2⁻ + NO (L = NO, nitrosyl)", "note": "The methods disagree on the spin of Fe(CO)2⁻: the quartet is lower in r²SCAN-D4, by up to 0.31 eV. The relaxed Fe(CO)2⁻ is taken as the doublet in every method. In ωB97M-V, Fe(CO)2(NO) is a mixture of spins (⟨S²⟩ is 1.94, against 0.75 for a pure doublet), and no energy is corrected for that. Its own record has more doubts.", "ωB97M-V": 1.06, "PBE0-D3(BJ)": 1.2, "r²SCAN-D4": 1.77, "B2GP-PLYP-D3(BJ)": 0.87, "CCSD(T)": 1.19}], "agreement": {"margin": 0.05, "all methods": {"on_each_member's_sign": {"agree": 5, "disagree": 0}, "on_each_pair's_order": {"agree": 3, "disagree": 6, "too_close_to_tell": 1}}, "PBE0-D3(BJ) against ωB97M-V": {"on_each_member's_sign": {"agree": 5, "disagree": 0}, "on_each_pair's_order": {"agree": 7, "disagree": 0, "too_close_to_tell": 3}, "mean_difference": 0.028, "mean_absolute_difference_as_percent_of_the_mean_size": 12.9, "mean_absolute_difference_in_changes_between_members_as_percent_of_their_mean_size": 44.1}, "r²SCAN-D4 against ωB97M-V": {"on_each_member's_sign": {"agree": 5, "disagree": 0}, "on_each_pair's_order": {"agree": 5, "disagree": 1, "too_close_to_tell": 4}, "mean_difference": 0.544, "mean_absolute_difference_as_percent_of_the_mean_size": 62.5, "mean_absolute_difference_in_changes_between_members_as_percent_of_their_mean_size": 58.1}, "B2GP-PLYP-D3(BJ) against ωB97M-V": {"on_each_member's_sign": {"agree": 5, "disagree": 0}, "on_each_pair's_order": {"agree": 3, "disagree": 4, "too_close_to_tell": 3}, "mean_difference": 0.558, "mean_absolute_difference_as_percent_of_the_mean_size": 72.9, "mean_absolute_difference_in_changes_between_members_as_percent_of_their_mean_size": 215.1}, "CCSD(T) against ωB97M-V": {"on_each_member's_sign": {"agree": 2, "disagree": 0}, "on_each_pair's_order": {"agree": 1, "disagree": 0}, "mean_difference": 0.195, "mean_absolute_difference_as_percent_of_the_mean_size": 29.5, "mean_absolute_difference_in_changes_between_members_as_percent_of_their_mean_size": 16.3}}}]}